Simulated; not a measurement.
{"formula": "Na2Ti3O7", "space_group": "P2_1/m", "property": "lattice thermal conductivity", "of": {"temperature_K": 300}, "method": {"name": "the phonons' Boltzmann equation with three-phonon, four-phonon and isotope scattering, and wave-like tunnelling between branches, on forces from r²SCAN", "program": "The DFT code, and phono3py 4.13, with our own scripts for the force constants, the four-phonon rates and the isotopes' scattering", "known_error": "In our test of r²SCAN near 300 K on 7 crystals with such strongly damped phonons, it was typically a factor of 1.4 from the measured value, and mostly too low. Our first tests had four-phonon rates from the quartic constants alone. With this record's method, on r²SCAN's or r²SCAN+rVV10's forces from the DFT code, 68 crystals' conductivities near 300 K lay a median of 12% above their measured values, and missed them by a factor of 1.3 on average. Most of those have no molecular ion."}, "notes": ["The conductivity is a mean over directions, for the perfect lattice as it is at 0 K, whether or not that survives to this temperature.", "The force constants were fitted to the forces in 70 randomly displaced supercells, with Born charges found by perturbation theory with r²SCAN.", "The strongest bonds set the cubic forces' share, which says little of a loosely held atom.", "The carriers' medians are weighted by the heat that each mode carries, and that of the free path needn't be the product of the other two. These medians follow whichever modes still carry the heat, so more scattering can raise them.", "The carriers' speed along a direction is only its part that way, and the figures that name no direction are of the mean.", "Branches are counted from the lowest at each wavevector.", "The phonons' mesh has 275 wavevectors, and a listed mode's share of the heat is that of all its equivalent wavevectors together. The modes nearest Γ also stand for the longer waves that the mesh misses, so their shares, and those of the lowest frequencies, depend on the mesh. The four-phonon rates are sampled at random, so the lifetime and share of a mode that is scattered mostly that way can be far off.", "Tunnelling between branches is in the conductivity, and is left out of the shares of the heat and of the medians.", "An element's sites are numbered in the order in which the structure lists them.", "Wavevectors q are in the reciprocal axes of the conventional cell.", "The remaining notes are on the crystal's structure and ground state.", "In a wide-gap oxide of Ti, V, Nb, Ta, Mo or W, the gap in r²SCAN is typically 0 to 15% below the measured edge of absorption, by our tests."], "caution": "Some of these results are doubtful; see the notes after them.", "structure": {"cell": {"a": 8.553, "b": 3.785, "c": 9.135, "beta": 101.77}, "sites": [["Na", "2e", -0.001, 0.25, 0.1583], ["Na", "2e", 0.1818, 0.25, 0.5872], ["Ti", "2e", 0.5309, 0.25, 0.28], ["Ti", "2e", 0.6474, 0.25, 0.9851], ["Ti", "2e", 0.7496, 0.25, 0.676], ["O", "2e", 0.3034, 0.25, 0.3169], ["O", "2e", 0.415, 0.25, 0.0436], ["O", "2e", 0.5152, 0.25, 0.7534], ["O", "2e", 0.6497, 0.25, 0.4625], ["O", "2e", 0.7188, 0.25, 0.1878], ["O", "2e", 0.8255, 0.25, 0.909], ["O", "2e", 0.9446, 0.25, 0.6536]], "relaxed_in": "r²SCAN", "starting_structure": "a measured one from the Crystallography Open Database"}, "values": {"conductivity_W_per_m_K": 2.0, "conductivity_by_axis_W_per_m_K": {"a": 1.4, "b": 2.7, "c": 2.0}, "principal_conductivities_W_per_m_K": [1.4, 2.0, 2.7], "isotopically_pure_conductivity_W_per_m_K": 2.0, "conductivity_in_100_nm_grains_W_per_m_K": 1.8, "conductivity_by_axis_within_one_100_nm_grain_W_per_m_K": {"a": 1.2, "b": 2.6, "c": 1.8}, "frequency_below_which_heat_is_carried_in_100_nm_grains_cm-1": {"50%": 140, "90%": 524}, "percent_of_heat_by_the_lowest_three_branches_in_100_nm_grains": 35, "lattice_thermal_diffusivity_mm2_per_s": 0.77, "isochoric_heat_capacity_MJ_per_m3_K": 2.64, "heat_carriers": {"median_free_path_nm": 2.6, "median_speed_km_per_s": 2.8, "median_lifetime_ps": 0.93, "percent_of_heat_capacity_that_carries_half_the_heat": 1.4}, "heat_carriers_along_the_best_direction": {"median_speed_km_per_s": 2.4, "median_lifetime_ps": 0.55, "percent_of_heat_capacity_that_carries_half_the_heat": 3.0}, "heat_carriers_along_the_worst_direction": {"median_speed_km_per_s": 2.7, "median_lifetime_ps": 6.0, "percent_of_heat_capacity_that_carries_half_the_heat": 0.05}, "frequency_below_which_heat_is_carried_cm-1": {"50%": 90, "90%": 481}, "percent_of_heat_by_frequency_cm-1": {"0 to 100": 53, "100 to 200": 13, "200 to 300": 8, "300 to 400": 12, "400 to 500": 5, "500 to 600": 3, "600 to 700": 3, "over 700": 3}, "percent_of_heat_by_branch": {"1": 13, "2": 24, "3": 7, "4": 2, "5": 6, "6": 1, "7 to 72": 46}, "modes_that_carry_the_most_heat": [{"branch": 2, "at": "q = (1/5, 0, 0)", "equivalent_wavevectors": 2, "frequency_cm-1": 24, "speed_km_per_s": 2.8, "lifetime_ps": 64, "percent_of_heat": 7.7}, {"branch": 2, "at": "q = (0, 0, 1/5)", "equivalent_wavevectors": 2, "frequency_cm-1": 29, "speed_km_per_s": 3.8, "lifetime_ps": 21, "percent_of_heat": 4.3}, {"branch": 1, "at": "q = (0, 1/11, 0)", "equivalent_wavevectors": 2, "frequency_cm-1": 26, "speed_km_per_s": 3.4, "lifetime_ps": 20, "percent_of_heat": 3.8}, {"branch": 2, "at": "q = (0, 1/11, 0)", "equivalent_wavevectors": 2, "frequency_cm-1": 33, "speed_km_per_s": 4.0, "lifetime_ps": 9.4, "percent_of_heat": 2.4}, {"branch": 3, "at": "q = (1/5, 0, 0)", "equivalent_wavevectors": 2, "frequency_cm-1": 50, "speed_km_per_s": 6.0, "lifetime_ps": 3.7, "percent_of_heat": 2.0}, {"branch": 1, "at": "q = (0, 1/11, 1/5)", "equivalent_wavevectors": 4, "frequency_cm-1": 33, "speed_km_per_s": 3.3, "lifetime_ps": 6.8, "percent_of_heat": 1.9}, {"branch": 2, "at": "q = (1/5, 1/11, 0)", "equivalent_wavevectors": 4, "frequency_cm-1": 40, "speed_km_per_s": 3.2, "lifetime_ps": 7.0, "percent_of_heat": 1.9}, {"branch": 2, "at": "q = (1/5, 0, −1/5)", "equivalent_wavevectors": 2, "frequency_cm-1": 36, "speed_km_per_s": 3.6, "lifetime_ps": 9.5, "percent_of_heat": 1.9}], "heat_capacity_weighted_anharmonic_linewidth_percent_of_frequency": 6.2, "cubic_forces_at_classical_thermal_displacements_percent_of_harmonic": 15, "four_phonon_percent_of_heat_carrying_phonons_scattering": 20, "tunnelling_percent_of_conductivity": 38}, "ground_state": {"method": "r²SCAN", "program": "dft", "energy_above_hull_meV_per_atom": 8, "magnetic_order": "none"}, "notes_on_the_results": {"notes": ["The isotopes' scattering is by Tamura's formula, with each atom's density of modes from our own sum over 13,888 wavevectors, in place of phono3py's widths.", "The four-phonon rates are our own sum of the golden rule. Beside the quartic constants, their amplitude has the cubic ones in second order, which cancel much of the quartic term where stiff bonds swing.", "Resonances, which the three-phonon rates already count, are subtracted from the four-phonon ones, and a rate that then falls below zero is set to zero.", "The direction of the lowest principal value lies 11° from the normal to b and c.", "The conductivity would be 23% higher without four-phonon scattering, and unchanged in the relaxation-time approximation.", "Our own correction for the longest sound waves, which phono3py's mesh samples poorly, gives 9% of the conductivity.", "The grains' walls are taken to scatter every phonon. The conductivity in grains includes 0.77 W/(m K) of tunnelling, which was calculated again with the walls' scattering added to the modes' widths. The values by axis within one grain include tunnelling.", "Tunnelling isn't calculated again for the mean values without four-phonon scattering and with one isotope of each element, but is held at 0.77 W/(m K).", "By the fitted force constants, the lowest optical mode at Γ is 69 cm⁻¹, moving the atoms mostly along c, with 91% of its kinetic energy on Na (87% on Na2); and the lowest mode of the waves that double the cell, at q = (1/2, 0, 0), is 44 cm⁻¹, moving the atoms mostly along b, with 54% of its kinetic energy on Ti (22% on Ti2 and 19% on Ti1) and 36% on O. A mode can be low because its atoms are heavy, so these shares needn't show which atom is held most loosely.", "At 300 K its phonons are strongly damped. Heat then also shifts their frequencies, which is left out, and can change the value by a third or more.", "A separate calculation of its harmonic spectrum, by frozen waves, found no imaginary mode at its own wavevectors."]}, "run_times": {"this_property": ["Drawing of randomly displaced supercells: 3 s on 4 vCPUs (AMD EPYC).", "r²SCAN single point, 74 runs: from 10 s (120 atoms, 2 k-points) to 33 s (120 atoms, 2×2×2 k-mesh) on 16 vCPUs, summing to 18 min.", "r²SCAN DFPT permittivity and Born charges with their ground state (24 atoms, 36 k-points, further k-points of its own for the field's response): 32 s on 4 vCPUs (AMD EPYC 9R45).", "phono3py and our own script, phonon Boltzmann transport with three-phonon scattering and randomly sampled four-phonon processes, after a fit of force constants to given forces (24 atoms, 275 three-phonon q-points): 13 min on 16 vCPUs (Intel Xeon).", "Together these used 8.3 vCPU-hours."]}}